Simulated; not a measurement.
{"formula": "La2Pt4Ge3P", "space_group": "Pm", "property": "Bader charges", "method": {"name": "r²SCAN, with Bader's analysis of the density", "program": "our DFT code", "known_error": "In our tests on over 100 crystals, our DFT code's and VASP's mean charges of an element differed by 0.01 e in the median, and by about 0.3 e at most, in perchlorates, where our DFT code's match a calculation with all the electrons."}, "notes": ["Sites are numbered by element in the order of the structure's list, and are given only where an element's atoms differ by 0.05 e or more.", "A Bader charge is not an oxidation state: in a salt it's usually smaller, and in an alloy it also counts how the atoms share the space.", "Our own script averages the atoms' charges, and gives any maximum of the density on a bond between two like atoms of a non-metal or metalloid to those atoms.", "Electrons between the atoms, as in an electride, count as an atom's unless the density has a maximum there.", "The values leave out spin–orbit coupling."], "values": {"mean_charges_e": {"La": 1.65, "Pt": -0.97, "Ge": 0.26, "P": -0.19}, "charges_of_unlike_sites_e": {"Pt1": -0.72, "Pt2": -1.29, "Pt3": -1.14, "Pt4": -0.74}, "mean_basin_volumes_Å3": {"La": 20.6, "Pt": 21.8, "Ge": 15.5, "P": 15.6}}, "structure": {"cell": {"a": 4.397, "b": 4.379, "c": 9.904, "beta": 90.33}, "sites": [["La", "1a", 0, 0, 0], ["La", "1b", 0.4976, 0.5, 0.5006], ["Pt", "1a", 0.5233, 0, 0.7607], ["Pt", "1a", 0.9999, 0, 0.3725], ["Pt", "1b", 0.4952, 0.5, 0.119], ["Pt", "1b", 0.9598, 0.5, 0.7563], ["Ge", "1a", 0.0147, 0, 0.6231], ["Ge", "1a", 0.4993, 0, 0.2482], ["Ge", "1b", 0.9955, 0.5, 0.2479], ["P", "1b", 0.4718, 0.5, 0.8761]], "relaxed_in": "r²SCAN", "starting_structure": "a calculated one, made by putting other elements into a structure from the Materials Project or the Crystallography Open Database and relaxing it with the learned potential PET-OMat"}, "ground_state": {"method": "r²SCAN", "program": "our DFT code", "energy_above_hull_meV_per_atom": 31, "magnetic_order": "none"}, "run_times": {"this_property": ["Our DFT code, r²SCAN single point with Bader charges (10 atoms, 486 k-points): 28 s on 16 vCPUs (AMD EPYC)."]}}